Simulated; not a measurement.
{"formula": "Ba2Ti4O9F2", "space_group": "C2/m", "property": "point defect", "of": {"defect": "Ti vacancy", "site": ["Ti", "4i", 0.1665, 0, 0.2333]}, "method": {"name": "r²SCAN supercell at one k-point, searched from several starting structures in PBEsol, corrected for its size, and set against HSE06's band edges", "program": "VASP 6.6.1, with our DFT code for the band edges and the permittivity, and pydefect 0.10.1 for the correction"}, "notes": ["At a charge of −2 or above, the vacancy's holes can bond the anions around it in many ways. So further starting structures brought those anions together, or moved one towards the empty site. The most promising new structures, if any, were also relaxed in r²SCAN, and count where it finds them clearly lower. A still lower one isn't ruled out.", "The remaining notes are on the crystal's structure and ground state.", "The gap in r²SCAN is typically 20 to 30% too narrow, by our tests."], "caution": "Some of these results are doubtful; see the notes after them.", "values": {"host_band_gap_eV": 4.11, "stable_charges": null, "transition_levels": [{"charges": "+2/+1", "above_valence_band_eV": 0.77, "below_conduction_band_eV": 3.35}, {"charges": "+1/0", "above_valence_band_eV": 1.15, "below_conduction_band_eV": 2.96}, {"charges": "0/-1", "above_valence_band_eV": 1.48, "below_conduction_band_eV": 2.63}, {"charges": "-1/-2", "above_valence_band_eV": null, "below_conduction_band_eV": null}, {"charges": "-2/-4", "above_valence_band_eV": null, "below_conduction_band_eV": null}], "formation_energy_with_fermi_level_at_valence_band_top_eV": {"+2": 3.25, "+1": 4.02, "0": 5.17, "-1": 6.66, "-2": null, "-4": 12.66}, "formation_energy_with_fermi_level_in_mid_gap_eV": null, "growth_for_these_energies": {"favours_the_defect": "most", "chemical_potentials_from_elements_at_0_K_eV": {"Ti": -7.79}, "in_equilibrium_with": ["O₂ gas at 1000 K and 1 bar", "solid Ba₂Ti₉O₂₀ from the Materials Project", "solid Ba₄Ti₁₃O₃₀ from the Materials Project"]}, "opposite_growth": {"chemical_potentials_from_elements_at_0_K_eV": {"Ti": -2.41}, "in_equilibrium_with": ["solid Ba₂Ti₉O₂₀ from the Materials Project", "solid Ba₄Ti₁₃O₃₀ from the Materials Project", "solid Ba₃Ti₂₀O₄₀ from the Materials Project"], "adds_to_formation_energy_eV": 5.39}, "unpaired_electrons": {"+2": 0, "+1": 1, "0": 2, "-1": 1, "-2": 0, "-4": 0}}, "structure": {"cell": {"a": 14.779, "b": 3.906, "c": 10.372, "beta": 133.64}, "sites": [["Ba", "4i", 0.4267, 0, 0.1461], ["Ti", "4i", 0.1182, 0, 0.5467], ["Ti", "4i", 0.1665, 0, 0.2333], ["O", "2a", 0, 0, 0], ["O", "4i", 0.0618, 0, 0.6602], ["O", "4i", 0.1194, 0, 0.35], ["O", "4i", 0.3045, 0, 0.7565], ["O", "4i", 0.3536, 0, 0.4359], ["F", "4i", 0.2154, 0, 0.0759]], "relaxed_in": "r²SCAN", "starting_structure": "a guess, made by putting other elements into another crystal's structure, and relaxing or resizing it with learned potentials"}, "ground_state": {"method": "r²SCAN", "program": "our DFT code", "energy_above_hull_meV_per_atom": 2, "magnetic_order": "none"}, "notes_on_the_results": {"notes": ["Charges from +2 to −4 were calculated, in a supercell of 85 atoms whose images lie 10.4 Å apart. There, at one mean-value k-point, away from Γ, VASP relaxed 55 defect structures with PBEsol, and then, with r²SCAN, the best at each charge that the defect held. A relaxation stops, often at its first step in the second functional, once it is predicted to gain under 4 meV more in the first or 8 meV in the second, and that gain is counted. One that runs out of steps may have up to 50 meV left. The size correction (after Kumagai and Oba) uses a static permittivity of 23 to 61 by axis. Of two sites it is on the one that is lowest at a charge of −4, by 0.24 eV in PBEsol. Its other charges were started only there, and on another site its levels may differ.", "Aligned by the mean electrostatic potential, HSE06's valence-band top lies 0.70 eV below r²SCAN's, and its conduction-band bottom 0.52 eV above r²SCAN's, whose gap is 2.90 eV with the supercell's settings. Unless it is said below, a deep level stays put while those edges move, so its depth changes by that edge's shift.", "At a charge of −4, its 5 nearest O (at first 1.76 to 2.01 Å away) move about 0.2 Å outwards. At a charge of −1, with one unpaired electron and 92% of the atoms' spin on two O, one O atom nearby moves 1.5 Å, and then has 1 O at 1.33 Å. At a charge of 0, with two unpaired electrons and 87% of the atoms' spin on two O, one O atom nearby moves 1.4 Å, and then has 1 O at 1.25 Å. At a charge of +1, with one unpaired electron and 80% of the atoms' spin on two O, one O atom nearby moves 1.6 Å, into the empty site, and then has 2 O at 1.32 to 1.41 Å. At a charge of +2, one O atom nearby moves 1.9 Å, into the empty site, and then has 2 O at 1.36 to 1.48 Å, while one other O atom moves 1.5 Å, and 4 atoms have between them formed 3 O–O bonds of 1.36 to 1.48 Å.", "At a charge of −2 it or the atoms near it can rearrange, but the best such structure that was found misses being stable by 0.12 eV where it comes nearest: its 5 nearest O (at first 1.76 to 2.01 Å away) move by 0.2 to 0.6 Å outwards, and two O have formed a bond of 1.50 Å.", "These energies put the crystal 2 meV per atom above its competing phases of other formulas, which is within the functional's error, so it is taken as level with them, which narrows the chemical potentials' range or fixes them.", "The following capture's numbers are only for information, and aren't settled, since the energy of one of its two charges isn't. At a charge of −2 the defect can capture a hole from the valence-band top, which frees 2.12 eV. Its luminescence isn't settled, since with the atoms held the charge of −1 didn't stay on the defect, so these numbers are only for information. The atoms then rearrange, by 8.9 amu^½ Å in mass-weighted distance, and give 1.50 eV to phonons, so the emission peaks at 0.62 eV. Of that relaxation, 0.21 eV is the correction for the cell's size, mostly for the ions' polarisation beyond it. The motion and its forces are only those within the cell. An atom moves by 1.5 Å or more, so that distance is too long if a like site lies nearer. By the forces that set off that motion, the phonons' mean energy is 14 meV, and so the Huang–Rhys factor is 111. That makes the band 0.34 eV wide at half its height in the cold, and 0.66 eV at 300 K. The two states' parabolas cross 0.06 eV up, which is the classical barrier to capture without light. Any error in HSE06's gap passes into these energies. This capture is at the level (−1/−2), 2.12 eV above the valence-band top and 1.99 eV below the conduction-band bottom. That isn't among the levels above, since the state at a charge of −2 misses being stable by 0.12 eV where it comes nearest. In that state, its 5 nearest O (at first 1.76 to 2.01 Å away) move by 0.2 to 0.6 Å outwards, and two O have formed a bond of 1.50 Å.", "The closed shell at a charge of −2 came out unstable beside a stable open one, from whose structure it wasn't started. So a lower form or spin of it may have been missed, and its energy and levels aren't settled. That charge may be the lowest in mid-gap, so the energy there isn't settled.", "These numbers aren't settled, and are only for information. The charges that came out stable are +2, +1, 0, −1 and −4. With the Fermi level at the valence-band top, the formation energy came out at 8.78 eV at a charge of −2. Counted from the valence-band top, the runs put the level (−1/−4) at 2.00 eV. In mid-gap the formation energy came out at 4.44 eV.", "With the Fermi level at the valence-band top, the formation energy is 10.96 eV at a charge of −3. By these runs that charge is never stable.", "F₂ and O₂ are taken as no richer than at 1000 K and 1 bar, and all else is at 0 K. With the Fermi level less than 0.95 eV below the conduction-band bottom its energy is below zero, so it would form until it had pushed the Fermi level back.", "By this method, the last hole at a charge of +2 is bound hardly more deeply, if at all, than one that traps itself in the perfect crystal, which gains 0.68 eV with its self-interaction avoided. So it may belong or pass to the host, and that charge may not be stable. Each charge's spin was chosen at a k-point that splits degenerate levels, and in PBEsol unless another came close there, so a higher one may be the true one. Only the nearest neighbours are listed, so longer bonds may be left out. In such a compound of Ti, HSE06's gap may be too wide as well as too narrow, and the levels' depths err with it. The edges' error also passes into the formation energies of charged states, and of those with a shallow or localised carrier."], "on_the_method": {"known_error": "This sort of defect wasn't checked systematically, but donors' levels deeper than 0.1 eV were 0.4 eV from measured ones on average, and anion vacancies' 0.6 eV; formation energies were 0.5 eV off for Schottky and Frenkel pairs, nearly all in halides, and a like calculation of neutral oxygen vacancies was 0.8 eV off."}}, "run_times": {"this_property": ["Our DFT code, r²SCAN single point (17 atoms, 48 k-points): 12 s on 4 vCPUs (Intel Xeon).", "Our DFT code, HSE06 single point with band energies (17 atoms, 60 k-points, bands at 6 k-points): 3.1 min on 16 vCPUs (Intel Xeon).", "Our DFT code, r²SCAN single point with band energies (17 atoms, 81 k-points, bands at 4 k-points): 19 s on 4 vCPUs (AMD EPYC).", "Our DFT code, r²SCAN DFPT Γ-point phonons, permittivity and Born charges with their ground state (17 atoms, 48 k-points, further k-points of its own for the field's response): 38 s on 16 vCPUs (Intel Xeon).", "pydefect, finite-size charge corrections, 55 runs: 2 to 5 s each on 4 vCPUs, summing to 2.4 min.", "Its runs, timed or not, include those on the perfect crystal, and any on an element, but not those behind its hull of competing phases."]}}